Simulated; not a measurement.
{"formula": "TaNb4S8", "space_group": "P6_3/mmc", "property": "band gap", "method": {"name": "HSE06, without phonons or spin–orbit coupling", "program": "dft", "known_error": "In our tests HSE06 left no gap in two magnets that are measured to have one of about 1 eV or more."}, "notes": ["The calculation keeps the crystal's symmetry, so it could miss a gap that needs orbitals or charges to order, or atoms to pair.", "Spin–orbit coupling, which is left out, can open a gap in a partly filled 4d or 5d shell.", "An atomic sphere holds only a third to three quarters of a 4d or 5d ion's spin.", "The remaining notes are on the crystal's structure and ground state.", "The magnetic orders were compared without spin–orbit coupling, which is strong on Ta, and can change which is lowest.", "r²SCAN can give a metal moments that are too large, or that the real one lacks, and can choose the wrong order."], "values": {"band_gap_eV": 0.0, "sizes_of_the_largest_moments_within_atomic_spheres_μB": {"Ta": 0.53}}, "structure": {"cell": {"a": 6.678, "c": 12.497}, "sites": [["Ta", "2a", 0, 0, 0], ["Nb", "2b", 0, 0, 0.25], ["Nb", "6h", 0.4945, 0.989, 0.25], ["S", "4f", "1/3", "2/3", 0.1226], ["S", "12k", 0.1669, 0.3338, 0.6236]], "relaxed_in": "r²SCAN", "starting_structure": "a guess, made by putting other elements into another crystal's structure, and relaxing or resizing it with learned potentials"}, "ground_state": {"method": "r²SCAN", "program": "dft", "energy_above_hull_meV_per_atom": 14, "band_gap_eV": 0.0, "band_gap_with_spin_orbit_eV": 0.0, "magnetic_order": "ferromagnetic"}, "notes_on_the_results": {"notes": ["The valence and conduction bands overlap, by at least 0.18 eV.", "It isn't counted as a half-metal in HSE06: the minority spin has a gap of 0.12 eV, but the Fermi level lies at or beyond its lower edge."]}, "run_times": {"this_property": ["HSE06 single point with band energies, 2 runs (26 atoms, 32 k-points, bands at 8 k-points, spin-polarised): 96 s to 1.8 min each on 32 vCPUs (AMD EPYC).", "PBEsol+U single point, 4 runs (26 atoms, 12 k-points, spin-polarised): 20 to 25 s each on 4 vCPUs, summing to 88 s.", "PBEsol+U search for the lowest filling of the orbitals (26 atoms, 12 k-points, spin-polarised, light settings): 12 min on 4 vCPUs (AMD EPYC).", "Together these used 2.7 vCPU-hours."]}}